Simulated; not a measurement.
{"material": "HfO2 with Al on 6.25% of the cation sites and compensating vacancies on 1.56% of the O sites, as a (001) film at +1% biaxial strain", "wanted": "its permittivity, stiffness and piezoelectric constants", "series": ["Fluorite oxides with 2 Al on cation sites and 1 anion vacancy, in a cell of 32 formula units, as a (001) film at +1% strain: the host changes", "HfO2 with 2 Al on cation sites and 1 anion vacancy, in a cell of 32 formula units, as a (001) film: the strain changes", "HfO2 with 2 X on cation sites and 1 anion vacancy, in a cell of 32 formula units, as a (001) film at +1% strain: the element X changes"], "method": "Plane-wave PAW DFT in our DFT code, at 0 K, in a neutral periodic cell of 32 formula units, Hf30Al2O63, with a smooth cutoff centred at 570 eV (510 in HSE06). Structures were searched with the learned potential PET-MAD, and relaxed on the forces of r²SCAN+rVV10. The cations are in one fixed quasi-random arrangement. Vacancies and guest anions are on the lowest sites that a search of each stress-free phase found. The search for the tetragonal phase leans against forms in which Hf and Zr lose their eighth bond, so such a form can lie lower. The film is a bulk cell with no surfaces, whose plane is held at this strain from the same composition's stress-free polar phase (positive is tensile). It can stretch and shear out of that plane. The other phases are clamped to that plane, each in the lowest of the orientations that fit it best. One that wasn't found may last in an orientation that fits less well. Values in r²SCAN, PBEsol and LDA are each relaxed again in that functional, on its own lattice. Gaps are between the last filled and the first empty level on four k-points that include Γ, after a search for lower electronic states, and HSE06's are on the r²SCAN+rVV10 structures. Optical permittivities and Born charges are by perturbation theory, on k-points that our DFT code refines. The ions' harmonic response, the stiffness and the Berry phases are by finite differences on the k-point (¼, ¼, ¼).", "definitions": "Permittivities are relative and at fixed strain, stiffnesses are at fixed field, and piezoelectric constants are the proper ones. All are those of one domain, with no part from moving walls, hopping defects or a change of phase. Axes 1, 2 and 3 are x, y and z, which lie along or near each cell's a, b and c. In the polar phase a is the long axis, and c points along the polarisation as counted from the fluorite structure. The tetragonal phase has a cell like the fluorite's, and its fourfold axis is that of its largest shift, which is usually a. d33f is along the normal of the film, with the plane across it clamped. A mean is a third of the trace. Stiffnesses are the slopes of the stress in the strained state, and C13 is that of σ3. The effective polar frequency is that at which one vibration with all the Born charges' strength would give the ions' part of the permittivity. The shifts are means along axis 3, for a field or a strain along it, and linearity is tested only there. Coordinations are Hoppe's effective ones.", "known_errors": ["Mean errors of r²SCAN+rVV10 against measurements at room temperature, with marks that were set beforehand: monoclinic and polar fluorites' static permittivity, 17% on 4 values (mark 25%); bulk yttria-stabilised zirconia's static permittivity, 21% on 4 values (mark 20%) and 44% on 1 change with doping, which misses; doped tetragonal and cubic films' static permittivity, 41% on 6 values (mark 25%), which misses; yttria-stabilised zirconia's optical permittivity, 9% on 1 value (mark 10%).", "For HfO2 and its alloys alone, the sizes were off by these amounts: static permittivity −31 to +145% (8 values).", "For ZrO2 and its alloys alone, the sizes were off by these amounts: static permittivity −11 to +27% (6 values); optical permittivity +9% (1 value).", "Laboratories differ by up to about half on these permittivities. Stiffnesses, piezoelectric constants, strained films and uncompensated vacancies weren't checked against measurements.", "Against denser k-meshes, in one or two doped cells, the semilocal permittivities, stiffnesses and e33 moved by 0.2% at most, and the shears' e by under 2%, but the one k-point splits tetragonal HfO2's two equal principal values by up to 6%.", "In 16 polar cells VASP, along our DFT code's patterns of shifts, differed on average by 2.9% in the ions' part of ε33, 3.7% in e33 and 0.6% in C33.", "In 3 doped hafnias, the standard deviation between two or three quasi-random arrangements was 0 to 2% in the monoclinic phase's mean static permittivity, 1 to 5% in the polar one's, 18 to 39% in the tetragonal one's and 7 to 43% in e33.", "In 5 doped zirconias, the standard deviation between two or three quasi-random arrangements was 0 to 1% in the monoclinic phase's mean static permittivity, 1 to 10% in the polar one's, 2 to 7% in the tetragonal one's and 3 to 32% in e33."], "doubts": ["Some of these results are doubtful; see the notes after them."], "phases": {"polar orthorhombic (Pca2₁)": {"mean_static_permittivity": {"r²SCAN+rVV10": 23.2, "r²SCAN": 24.1, "PBEsol": 24.6, "LDA": 24.0}, "static_permittivity_normal_to_the_film": {"r²SCAN+rVV10": 25.4, "r²SCAN": 26.0, "PBEsol": 26.5, "LDA": 26.8}, "static_permittivity_11_22_33": {"r²SCAN+rVV10": [19.2, 25.1, 25.4], "r²SCAN": [19.6, 26.6, 26.0], "PBEsol": [20.6, 26.8, 26.5], "LDA": [20.1, 25.0, 26.8]}, "mean_optical_permittivity": {"r²SCAN+rVV10": 4.62, "r²SCAN": 4.59, "PBEsol": 5.02, "LDA": 5.04}, "e33_C_per_m2": {"r²SCAN+rVV10": -1.49, "r²SCAN": -1.46, "PBEsol": -1.5, "LDA": -1.8}, "e31_C_per_m2": {"r²SCAN+rVV10": -2.12, "r²SCAN": -2.52, "PBEsol": -2.15, "LDA": -2.08}, "e32_C_per_m2": {"r²SCAN+rVV10": -1.48, "r²SCAN": -1.49, "PBEsol": -1.49, "LDA": -1.64}, "e15_C_per_m2": {"r²SCAN+rVV10": -0.4, "r²SCAN": -0.49, "PBEsol": -0.43, "LDA": -0.47}, "e24_C_per_m2": {"r²SCAN+rVV10": 0.79, "r²SCAN": 0.75, "PBEsol": 0.82, "LDA": 0.82}, "d33f_pm_per_V": {"r²SCAN+rVV10": -3.87, "r²SCAN": -3.79, "PBEsol": -4.15, "LDA": -5.28}, "C11_C22_C33_GPa": {"r²SCAN+rVV10": [300, 387, 394], "r²SCAN": [264, 380, 389], "PBEsol": [291, 367, 375], "LDA": [323, 387, 388]}, "C23_C13_C12_GPa": {"r²SCAN+rVV10": [128, 91, 105], "r²SCAN": [124, 78, 92], "PBEsol": [123, 91, 103], "LDA": [129, 102, 117]}, "C44_C55_C66_GPa": {"r²SCAN+rVV10": [79, 60, 98], "r²SCAN": [79, 50, 92], "PBEsol": [72, 55, 93], "LDA": [72, 57, 102]}, "gap_eV": {"r²SCAN+rVV10": 4.2, "r²SCAN": 4.25, "PBEsol": 3.74, "LDA": 3.72, "HSE06": 5.34}, "lattice_constants_A": {"r²SCAN+rVV10": [5.275, 5.048, 5.006], "r²SCAN": [5.296, 5.06, 5.02], "PBEsol": [5.271, 5.048, 5.003], "LDA": [5.218, 5.008, 4.957]}, "what_explains_them_in_r²SCAN+rVV10": {"angles_deg": [90.4, 90.0, 90.0], "volume_per_cation_site_A3": 33.32, "density_g_per_cm3": 9.992, "by_element": {"Al": {"coordination": 4.9, "bond_A": 1.899, "bader_charge_e": 2.59, "mean_born_charge_e": 3.33, "shift_against_O_pm_per_MV_per_cm": 0.8, "shift_against_O_pm_per_percent_of_strain": -1.26}, "Hf": {"coordination": 6.5, "bond_A": 2.128, "bader_charge_e": 2.73, "mean_born_charge_e": 5.15, "shift_against_O_pm_per_MV_per_cm": 0.9, "shift_against_O_pm_per_percent_of_strain": -1.03}, "O": {"coordination": 3.3, "bond_A": 2.111, "bader_charge_e": -1.38, "mean_born_charge_e": -2.56}}, "mean_stress_in_the_plane_GPa": 4.2, "anions'_mean_polar_shift_A": 0.23, "vacancies'_and_guest_anions'_sites": [{"what": "anion vacancy", "bonded_sites": ["Al", "Hf", "Hf"], "nearest_dopant_A": 2.1}], "effective_polar_frequency_per_cm": 286, "ions'_part_of_the_permittivity_33": {"linear": 20.9, "between fields of ±1 MV/cm": 20.9}, "with_the_ions_clamped": {"e33_C_per_m2": 0.52, "C33_GPa": 449}, "ions'_part_of_e33_C_per_m2": {"linear": -2.01, "between strains of ±0.5%": -2.01}}}, "tetragonal (P4₂/nmc)": {"orientation": "It has its fourfold axis in the film's plane.", "mean_static_permittivity": {"r²SCAN+rVV10": 28.8, "r²SCAN": 29.7, "PBEsol": 30.8, "LDA": 29.1}, "static_permittivity_normal_to_the_film": {"r²SCAN+rVV10": 33.8, "r²SCAN": 35.1, "PBEsol": 36.6, "LDA": 33.7}, "static_permittivity's_principal_values": {"r²SCAN+rVV10": [20.1, 31.9, 34.4], "r²SCAN": [19.9, 33.3, 35.8], "PBEsol": [21.4, 34.1, 36.9], "LDA": [21.0, 32.1, 34.2]}, "mean_optical_permittivity": {"r²SCAN+rVV10": 4.6, "r²SCAN": 4.57, "PBEsol": 4.99, "LDA": 5.01}, "gap_eV": {"r²SCAN+rVV10": 4.74, "r²SCAN": 4.8, "PBEsol": 4.19, "LDA": 4.14, "HSE06": 5.9}, "lattice_constants_A": {"r²SCAN+rVV10": [5.275, 5.048, 5.024], "r²SCAN": [5.296, 5.06, 5.036], "PBEsol": [5.271, 5.048, 5.023], "LDA": [5.218, 5.008, 4.979]}, "share_of_Hf_and_Zr_with_eight_bonds_of_those_that_vacancies_allow": {"r²SCAN+rVV10": 0.46, "r²SCAN": 0.5, "PBEsol": 0.46, "LDA": 0.46}, "what_explains_them_in_r²SCAN+rVV10": {"angles_deg": [89.8, 89.0, 90.0], "volume_per_cation_site_A3": 33.44, "density_g_per_cm3": 9.957, "by_element": {"Al": {"coordination": 4.0, "bond_A": 1.795, "bader_charge_e": 2.58, "mean_born_charge_e": 3.08, "shift_against_O_pm_per_MV_per_cm": 0.88}, "Hf": {"coordination": 6.3, "bond_A": 2.126, "bader_charge_e": 2.73, "mean_born_charge_e": 5.15, "shift_against_O_pm_per_MV_per_cm": 1.25}, "O": {"coordination": 3.1, "bond_A": 2.099, "bader_charge_e": -1.38, "mean_born_charge_e": -2.55}}, "mean_stress_in_the_plane_GPa": 3.7, "anions'_mean_tetragonal_shift_along_a_b_c_A": [0.33, 0.02, 0.03], "vacancies'_and_guest_anions'_sites": [{"what": "anion vacancy", "bonded_sites": ["Al", "Hf", "Hf", "Hf"], "nearest_dopant_A": 2.1}], "effective_polar_frequency_per_cm": 249, "ions'_part_of_the_permittivity_33": {"linear": 29.1, "between fields of ±1 MV/cm": 29.2}}}, "monoclinic (P2₁/c)": {"orientation": "It has its long axis (when stress-free) in the film's plane and its twofold axis in the film's plane.", "mean_static_permittivity": {"r²SCAN+rVV10": 16.8, "r²SCAN": 17.1, "PBEsol": 17.6, "LDA": 17.0}, "static_permittivity_normal_to_the_film": {"r²SCAN+rVV10": 19.4, "r²SCAN": 19.8, "PBEsol": 20.4, "LDA": 19.6}, "static_permittivity's_principal_values": {"r²SCAN+rVV10": [14.1, 16.8, 19.5], "r²SCAN": [14.4, 17.0, 20.0], "PBEsol": [14.9, 17.6, 20.5], "LDA": [14.3, 17.2, 19.6]}, "mean_optical_permittivity": {"r²SCAN+rVV10": 4.47, "r²SCAN": 4.44, "PBEsol": 4.83, "LDA": 4.86}, "gap_eV": {"r²SCAN+rVV10": 4.49, "r²SCAN": 4.57, "PBEsol": 3.97, "LDA": 3.9, "HSE06": 5.65}, "lattice_constants_A": {"r²SCAN+rVV10": [5.275, 5.048, 5.137], "r²SCAN": [5.296, 5.06, 5.148], "PBEsol": [5.271, 5.048, 5.138], "LDA": [5.218, 5.008, 5.094]}, "what_explains_them_in_r²SCAN+rVV10": {"angles_deg": [90.2, 99.4, 90.0], "volume_per_cation_site_A3": 33.73, "density_g_per_cm3": 9.871, "by_element": {"Al": {"coordination": 5.2, "bond_A": 1.916, "bader_charge_e": 2.59, "mean_born_charge_e": 3.32, "shift_against_O_pm_per_MV_per_cm": 0.46}, "Hf": {"coordination": 6.6, "bond_A": 2.111, "bader_charge_e": 2.72, "mean_born_charge_e": 5.09, "shift_against_O_pm_per_MV_per_cm": 0.57}, "O": {"coordination": 3.3, "bond_A": 2.099, "bader_charge_e": -1.38, "mean_born_charge_e": -2.53}}, "mean_stress_in_the_plane_GPa": -3.7, "vacancies'_and_guest_anions'_sites": [{"what": "anion vacancy", "bonded_sites": ["Al", "Hf", "Hf"], "nearest_dopant_A": 2.1}], "effective_polar_frequency_per_cm": 350, "ions'_part_of_the_permittivity_33": {"linear": 14.8, "between fields of ±1 MV/cm": 14.8}}}}, "changes": {"from": "HfO2 with Al on 6.25% of the cation sites and compensating vacancies on 1.56% of the O sites, as a (001) film at 0% biaxial strain", "the polar phase's static permittivity normal to the film": {"r²SCAN+rVV10": -1.1, "r²SCAN": 0.1, "PBEsol": -1.0, "LDA": 1.2, "methods_agree_on_the_sign": "no"}, "the polar phase's e33, in C/m²": {"r²SCAN+rVV10": -0.06, "r²SCAN": -0.27, "PBEsol": -0.08, "LDA": -0.55, "methods_agree_on_the_sign": "yes"}, "the polar phase's d33 with its plane clamped, in pm/V": {"r²SCAN+rVV10": 0.01, "r²SCAN": -0.77, "PBEsol": -0.03, "LDA": -2.2, "methods_agree_on_the_sign": "too close to tell"}, "the tetragonal phase's static permittivity normal to the film, with its fourfold axis in the film's plane": {"r²SCAN+rVV10": 1.3, "r²SCAN": 1.0, "PBEsol": 1.5, "LDA": 1.5, "methods_agree_on_the_sign": "yes", "note": "In at least one method the other case's tetragonal cell is far from its pure phase."}}, "r²SCAN+rVV10_structure_of_the_polar_phase": {"cell_A": [[10.55, 0.0, 0.0], [0.0, 10.097, 0.0], [-0.007, -0.075, 10.011]], "fractional_positions": {"Al": "0.9995 0.9992 0.9916; 0.7818 0.5042 0.7303", "Hf": "0.9857 0.9934 0.5014; 0.0127 0.7621 0.7566; 0.0175 0.7663 0.2416; 0.9752 0.4930 0.9940; 0.9879 0.4966 0.4980; 0.0043 0.2536 0.7511; 0.0167 0.2542 0.2499; 0.7660 0.9897 0.7568; 0.7633 0.9859 0.2579; 0.7310 0.7424 0.9821; 0.7348 0.7568 0.5027; 0.7684 0.4917 0.2546; 0.7242 0.2757 0.9858; 0.7393 0.2652 0.5107; 0.4905 0.9909 0.0015; 0.4855 0.9915 0.5038; 0.5129 0.7502 0.7480; 0.5193 0.7536 0.2495; 0.4738 0.4893 0.0054; 0.4858 0.4917 0.5041; 0.5103 0.2559 0.7479; 0.5230 0.2570 0.2563; 0.2646 0.9916 0.7557; 0.2713 0.9921 0.2518; 0.2364 0.7559 0.0006; 0.2324 0.7589 0.5015; 0.2591 0.4929 0.7503; 0.2641 0.4884 0.2551; 0.2277 0.2524 0.0019; 0.2351 0.2580 0.5034", "O": "0.8611 0.8523 0.8739; 0.8857 0.8608 0.6243; 0.8635 0.8533 0.3715; 0.9066 0.9151 0.1218; 0.9264 0.5951 0.8183; 0.8179 0.5926 0.5706; 0.9354 0.5936 0.3183; 0.8171 0.5943 0.0795; 0.8408 0.3783 0.8631; 0.8900 0.3657 0.6243; 0.8675 0.3580 0.3744; 0.8800 0.3429 0.1161; 0.9172 0.1030 0.8650; 0.8275 0.1031 0.5949; 0.9274 0.0956 0.3304; 0.6108 0.8834 0.8729; 0.6367 0.8964 0.6256; 0.6166 0.8939 0.3742; 0.6524 0.8821 0.1220; 0.6806 0.6401 0.8114; 0.5647 0.6640 0.5660; 0.6830 0.6561 0.3244; 0.5639 0.6557 0.0680; 0.5882 0.3742 0.8900; 0.6448 0.4004 0.6415; 0.6182 0.3924 0.3835; 0.6324 0.3968 0.1306; 0.6740 0.1509 0.8281; 0.5714 0.1621 0.5723; 0.6884 0.1576 0.3312; 0.5977 0.1420 0.0876; 0.3624 0.8566 0.8775; 0.3849 0.8571 0.6277; 0.3665 0.8557 0.3771; 0.3994 0.8598 0.1263; 0.4261 0.5905 0.8252; 0.3174 0.5921 0.5727; 0.4337 0.5878 0.3213; 0.3107 0.5889 0.0777; 0.3467 0.3595 0.8776; 0.3855 0.3596 0.6281; 0.3677 0.3552 0.3798; 0.3851 0.3494 0.1292; 0.4299 0.0928 0.8291; 0.3216 0.0937 0.5784; 0.4369 0.0917 0.3262; 0.3252 0.0922 0.0740; 0.1082 0.9009 0.8875; 0.1351 0.8952 0.6309; 0.1140 0.8951 0.3787; 0.1560 0.8779 0.1360; 0.1779 0.6609 0.8228; 0.0676 0.6617 0.5754; 0.1795 0.6577 0.3238; 0.0594 0.6620 0.0649; 0.0986 0.3871 0.8745; 0.1350 0.3923 0.6257; 0.1170 0.3914 0.3760; 0.1319 0.3898 0.1252; 0.1742 0.1562 0.8232; 0.0693 0.1568 0.5776; 0.1830 0.1571 0.3259; 0.0668 0.1418 0.0790"}}, "notes_on_the_results": {"doubts": ["In every method the tetragonal cell has distorted with the cell's own period, and only 46 to 50% of the Hf and Zr that could have eight bonds keep them. That can halve its permittivity."]}, "run_times": ["one phase's search with PET-MAD, and its r²SCAN+rVV10 relaxations in our DFT code, 6 runs (95 atoms): 929 to 3,244 s each on 4 vCPUs (AMD EPYC).", "one phase's r²SCAN+rVV10 relaxations in our DFT code as a clamped film, with starts and steps from PET-MAD, 3 runs (95 atoms): 154 to 285 s each on 8 vCPUs (AMD EPYC, Intel Xeon).", "r²SCAN+rVV10 relaxations and responses to fields and strains, for 3 phases, in our DFT code (95 atoms): 6,386 s on 16 vCPUs (Intel Xeon).", "the phases relaxed again in r²SCAN, in our DFT code, with steps from PET-MAD (95 atoms): 213 s on 8 vCPUs (AMD EPYC).", "r²SCAN relaxations and responses to fields and strains, for 3 phases, in our DFT code (95 atoms): 1,769 s on 16 vCPUs (AMD EPYC).", "the phases relaxed again in PBEsol, in our DFT code, with steps from PET-MAD (95 atoms): 238 s on 8 vCPUs (AMD EPYC).", "PBEsol relaxations and responses to fields and strains, for 3 phases, in our DFT code (95 atoms): 1,251 s on 16 vCPUs (AMD EPYC).", "the phases relaxed again in LDA, in our DFT code, with steps from PET-MAD (95 atoms): 196 s on 8 vCPUs (AMD EPYC).", "LDA relaxations and responses to fields and strains, for 3 phases, in our DFT code (95 atoms): 1,524 s on 16 vCPUs (AMD EPYC).", "HSE06 single points in our DFT code, with a search for lower electronic states (95 atoms): 2,185 s on 16 vCPUs (AMD EPYC 9755)."]}